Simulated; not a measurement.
{"formula": "Ca2MgWO6", "space_group": "P2_1/c", "property": "barrier to an ion's migration", "of": {"ion": "O", "charge": -2, "mechanism": "vacancy", "path": "the easiest"}, "method": {"name": "HSE06 in a supercell, on paths from nudged elastic bands in the learned potential PET-MAD", "program": "The DFT code, with UPET 0.3.1 and ASE 3.30 for the paths", "known_error": "In our tests on 21 barriers of charged defects in insulators, nearly all of them vacancies, HSE06 missed the measured one by 0.16 eV on average and was too low in 17, where r²SCAN missed by 0.13 eV."}, "notes": ["The barrier is the least energy, above the lowest form of one isolated vacancy, at which the hops that were found join into an endless path. The energy to make the vacancy, its binding to other defects, and zero-point motion are left out.", "The supercell has 80 atoms and repeats every 10.8 Å, with the crystal's lattice held. The vacancy is made by removing O²⁻, against a uniform background charge, so no polaron goes with it. The lattice is r²SCAN's, and HSE06's own could give another barrier. The potential has no notion of charge, so its own energies may be those of another charge.", "The potential's own figures and the size corrections come from structures that the learned potential PET-MAD relaxed and DFT didn't. The potential was trained on r²SCAN, and has no notion of charge.", "Each energy has its own size correction, for the strain between the defect and its periodic copies, which the potential finds in a cell of 320 atoms. By a sum over point charges, the charge's interaction with its copies makes the barrier too high by about 0.5 eV divided by the static permittivity, which wasn't calculated.", "HSE06 samples the supercell's whole zone with one special k-point.", "An element's sites are numbered in the order in which the structure lists them.", "The search follows a limited number of forms and hops, and can miss a lower path.", "Fixed settings of the search for hops, unless a run says otherwise: BFGS relaxes the defect's forms to 0.015 eV/Å or for 150 steps, whichever comes first. Each hop is first relaxed halfway along, in up to 5 of the roomiest ways past the atoms in between. Only hops that may bear on a barrier, and a few more, get a band, by one of those ways. Another way gets one only if its middle lies below that band's top, so a lower way can be missed. A band starts with 5 to 9 images between its ends, and has springs of 1 eV/Å² and the improved tangent. FIRE moves it to 0.3 eV/Å or for 25 steps, and then, with its top image climbing and looser limits for the others, to 0.04 eV/Å or for 80 steps. A band that passes a resting place is split there. A top image that hasn't settled is then moved on its own, by BFGS. A hop is given up if its ends relax to other places, if over 0.12 eV/Å is left on its top image, or if an atom jumps over 2.2 Å between images. In a larger cell BFGS relaxes each form and saddle to 0.01 eV/Å or for 110 steps, with a saddle kept from moving along its unstable mode, or along its band if none is found. It counts as lost there if its fastest atom's distance to one of its 4 nearest neighbours changes by over 0.3 Å. Any band still running 120 minutes into the search is stopped, and so is any relaxation at 180 minutes.", "Fixed settings of the denser bands in PET-MAD: up to 12 hops that still have no saddle, and may decide the easiest path or the barrier that was asked for, get such bands from two starts, and keep the lower. Those have 7 to 35 images between their ends, whatever number the run has set, and springs of 5 eV/Å². FIRE moves them whole for up to 250 steps, and only then do their top images climb, by BFGS. They are given up 220 minutes into the search, and in this potential the search's other two limits on time are 180 minutes longer than usual.", "Fixed settings of DFT's correction of a hop: it takes up to 10 quasi-Newton steps, which start from the potential's force constants and move no atom over 0.2 Å. They end once the next is predicted to change the energy by under 0.02 eV, or 0.06 after the last that is allowed, and that change is added. A saddle whose first forces reach 0.15 eV/Å (rms) is also tested by a step off it, if any step is left. HSE06 takes its own such steps after the semilocal functional's, from that one's geometry and force constants wherever it has settled the cell.", "The values leave out spin–orbit coupling.", "The remaining notes are on the crystal's structure and ground state.", "In a wide-gap oxide of Ti, V, Nb, Ta, Mo or W, the gap in r²SCAN is typically 0 to 15% below the measured edge of absorption, by our tests."], "values": {"barrier_eV": 1.37, "path_crosses_the_crystal": "in the (1 0 −2) plane", "hops_calculated_in_DFT": [{"between": "O2 and O3", "length_Å": 2.89, "saddle_above_the_lowest_form_eV": 1.37}, {"between": "O3 and O1", "length_Å": 2.88, "saddle_above_the_lowest_form_eV": 1.48}, {"between": "O2 and O1", "length_Å": 2.94, "saddle_above_the_lowest_form_eV": 1.55}, {"between": "O2 and O1", "length_Å": 2.95, "saddle_above_the_lowest_form_eV": 1.57}], "energy_above_the_lowest_form_eV": {"O2": 0.0, "O3": 0.08, "O1": 0.08}, "neighbours_of_the_moving_ion": {"at_the_limiting_saddle": "1 Mg at 1.88 Å and 2 Ca at 2.17 Å", "nearest_other_atom_there": "O at 2.66 Å", "nearest_Mg_there_had_they_not_moved": "1.77 Å", "nearest_Mg_when_it_is_on_its_lattice_site": "1 at 2.06 Å"}, "size_correction_in_the_barrier_eV": -0.02, "by_the_learned_potential_alone": {"barrier_eV": 1.4, "energies_along_the_limiting_hop_without_size_correction_eV": [0.0, 0.21, 0.87, 1.43, 1.04, 0.23, 0.07], "limiting_hop_bows_by_Å": 0.3}}, "structure": {"cell": {"a": 5.402, "b": 5.556, "c": 9.396, "beta": 124.95}, "sites": [["Ca", "4e", 0.2362, 0.0509, 0.7478], ["Mg", "2a", 0, 0, 0], ["W", "2d", 0.5, 0, 0.5], ["O", "4e", 0.17, 0.1953, 0.4563], ["O", "4e", 0.2589, 0.7162, 0.4509], ["O", "4e", 0.3483, 0.0276, 0.2595]], "relaxed_in": "r²SCAN", "starting_structure": "a measured one from the Crystallography Open Database"}, "ground_state": {"method": "r²SCAN", "program": "dft", "energy_above_hull_meV_per_atom": 0, "magnetic_order": "none"}, "notes_on_the_results": {"notes": ["As the potential relaxes it, without DFT, the vacancy is lowest at O2. It is 0.07 eV higher at O3 and 0.10 eV higher at O1.", "The path also needs 1 other kind of hop, with a lower saddle, which this calculation left to the potential. The path that was followed crosses the crystal along [201]. With other hops, which only the potential followed here and puts no higher than the limiting one, a path crosses the crystal in the (1 0 −2) plane.", "For comparison, r²SCAN by the DFT code puts the limiting saddle 1.36 eV above the same form of the vacancy, with the same correction for the cell's size, where HSE06 has 1.37.", "On the vacancy as r²SCAN had relaxed it, HSE06 found forces of 0.25 eV/Å (rms), and took 1 step, which moved atoms by up to 0.02 Å. On the saddle as r²SCAN had relaxed it, HSE06 found forces of 0.26 eV/Å (rms), and took 1 step, which moved atoms by up to 0.02 Å.", "Of 24 candidate hops, the potential has a finished band for 16. The search dropped 1 of the 24 beforehand, for lying over about 8 eV halfway or for sliding to another resting place. With no correction for the cell's size, it has the limiting hop's top at 1.43 eV. The lowest hops that this calculation left to the potential are one from O2 to O1, of 2.73 Å, with its top at 0.30 eV; one from O2 to O3, of 2.73 Å, at 0.34 eV; one from O2 to O3, of 2.70 Å, at 0.35 eV. Those with no finished band include one from O3 to O3, of 3.84 Å, whose roughly relaxed middle lies at 2.21 eV.", "HSE06's barrier was sought only for the easiest path. In the semilocal functional, the easiest path takes 1.36 eV, and joining hops into one network in all three directions takes 1.48 eV, by a calculation that rests partly on structures which only the potential relaxed.", "In the supercell the potential has 1.43 eV for the saddle that limits its own easiest path, and on the same structures, with no atom moved, a second potential, PET-OMat, has 1.70 eV."]}, "run_times": {"this_property": ["HSE06 single point, 19 runs: from 11 s (20 atoms, 18 k-points) to 52 s (79 atoms, 1 k-point, charged cell) on 16 vCPUs (AMD EPYC), summing to 11 min.", "r²SCAN single point, 19 runs: from 5 s (20 atoms, 18 k-points) to 29 s (79 atoms, 1 k-point, charged cell) on 4 vCPUs (AMD EPYC), summing to 7.2 min.", "The learned potential PET-MAD, relaxations and nudged elastic bands for a vacancy's hops, then single points of the smaller cell in PET-OMat (79 atoms, at least 16 paths, minima and saddles relaxed again with 319 atoms): 35 min on 16 vCPUs (AMD EPYC).", "The learned potential PET-MAD, finite-difference Hessian to precondition DFT's steps, 7 runs (79 atoms): 90 s to 1.8 min each on 4 vCPUs (AMD EPYC), summing to 11 min.", "Together these used 14 vCPU-hours."]}}